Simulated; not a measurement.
{"formula": "C18H14BrN3O2S", "space_group": "P-1", "property": "refractive index and optical absorption", "method": {"name": "r²SCAN+rVV10 by independent particles, moved to HSE06's gap, without excitons, local fields, phonons or spin–orbit coupling", "program": "dft", "known_error": "In our tests on three crystals of molecules or rare-gas atoms the refractive index was 6 to 9% too high, partly because their relaxed cells are denser than the measured ones."}, "notes": ["Local fields, which are strong in a molecule or a molecular ion, would lower the index most along its bonds, and can halve the birefringence, though they hardly changed a carbonate's.", "The onsets rest on HSE06's gap, which is too narrow in such crystals, and leave out excitons, which lower a real edge and so take back much of that error, or reverse it. In our two tests, that gap lay 0.3 and 0.4 eV above the measured edge of absorption.", "Coordinates of k are in the reciprocal axes of the conventional cell.", "The remaining notes are on the crystal's structure and ground state.", "In a crystal of molecules, the gap in r²SCAN+rVV10 was typically 35 to 45% narrower than by G₀W₀ in our tests."], "structure": {"cell": {"a": 4.985, "b": 9.496, "c": 17.906, "alpha": 84.08, "beta": 82.02, "gamma": 88.69}, "sites": [["C", "2i", 0.0152, 0.3745, 0.3172], ["C", "2i", 0.0542, 0.5534, 0.6194], ["C", "2i", 0.1327, 0.6003, 0.7431], ["C", "2i", 0.178, 0.0764, 0.7022], ["C", "2i", 0.201, 0.137, 0.7711], ["C", "2i", 0.2164, 0.9587, 0.59], ["C", "2i", 0.2699, 0.4574, 0.6166], ["C", "2i", 0.2813, 0.2841, 0.9076], ["C", "2i", 0.3136, 0.8276, 0.0106], ["C", "2i", 0.3291, 0.3424, 0.9721], ["C", "2i", 0.3521, 0.5082, 0.7403], ["C", "2i", 0.3595, 0.8858, 0.0755], ["C", "2i", 0.3937, 0.1018, 0.8158], ["C", "2i", 0.422, 0.4356, 0.6765], ["C", "2i", 0.4359, 0.1679, 0.8826], ["C", "2i", 0.463, 0.7042, 0.4534], ["C", "2i", 0.4668, 0.7814, 0.5228], ["C", "2i", 0.4693, 0.7134, 0.9864], ["H", "2i", 0.0615, 0.4279, 0.4277], ["H", "2i", 0.0539, 0.2205, 0.7833], ["H", "2i", 0.1845, 0.3011, 0.3153], ["H", "2i", 0.1221, 0.3285, 0.8766], ["H", "2i", 0.1431, 0.8993, 0.4867], ["H", "2i", 0.1566, 0.8717, 0.9786], ["H", "2i", 0.2079, 0.4316, 0.9909], ["H", "2i", 0.239, 0.9755, 0.0943], ["H", "2i", 0.2698, 0.6482, 0.4582], ["H", "2i", 0.4055, 0.6358, 0.3251], ["H", "2i", 0.4349, 0.6681, 0.9355], ["H", "2i", 0.4699, 0.492, 0.787], ["H", "2i", 0.4709, 0.7821, 0.4034], ["H", "2i", 0.4628, 0.9823, 0.1991], ["O", "2i", 0.3155, 0.3899, 0.5522], ["O", "2i", 0.3705, 0.2395, 0.4324], ["N", "2i", 0.0047, 0.1245, 0.6564], ["N", "2i", 0.0283, 0.0581, 0.5925], ["N", "2i", 0.2637, 0.88, 0.5302], ["S", "2i", 0.3875, 0.9401, 0.6679], ["Br", "2i", 0.0246, 0.6945, 0.8317]], "relaxed_in": "r²SCAN+rVV10", "starting_structure": "a measured one from the Crystallography Open Database"}, "values": {"refractive_index_at_long_wavelengths": 1.88, "electronic_permittivity": 3.6, "refractive_index_at_589_nm": 1.98, "refractive_index_at_589_nm_by_polarisation": {"at 49° from b": 1.53, "at 42° from a": 2.0, "at 20° from c": 2.42}, "birefringence_at_long_wavelengths": 0.669, "birefringence_at_589_nm": 0.886, "abbe_number": 8.5, "onset_of_direct_absorption_at_1_per_μm_eV": 3.16, "onset_above_band_gap_eV": 0.02, "onset_of_direct_absorption_at_10_per_μm_eV": 3.18, "direct_absorption_at_589_nm_per_μm": 0, "efficiency_of_an_ideal_solar_cell_0.5_μm_thick_by_direct_absorption_percent": 3.0}, "ground_state": {"method": "r²SCAN+rVV10", "program": "dft", "energy_above_hull_meV_per_atom": 289, "magnetic_order": "none"}, "notes_on_the_results": {"notes": ["Every transition is moved up by 0.67 eV, which makes the least direct gap 3.16 eV, as in HSE06. That is also its band gap, to within 0.02 eV.", "The transition across r²SCAN+rVV10's least direct gap, at a point near k = (−0.48, 0.27, 0.25), is allowed: its Kane energy 2|p|²/m is 1.31 eV, as a mean over polarisations.", "Some polarisation reaches 1 per μm at 3.16 eV, and at 4.30 eV all of them do, a spread of 1.14 eV. The first polarisation lies at 21° from c and the last at 49° from c, 69° apart. In between, the strongest absorption falls back to 1.4 per μm, at 3.68 eV.", "Up to 10 eV, the mean ε₂, smoothed by 0.1 eV, has 5 peaks, of which the lowest in energy and the most prominent are 5.8 at 3.4 eV, 3.4 at 5.6 eV, 2.5 at 6.9 eV and 2.0 at 9.1 eV.", "The mean indices, the absorption, its onsets and the efficiency are from n and k averaged over the three principal polarisations, whose permittivities are the eigenvalues of the complex tensor. The electronic permittivity is the mean of those eigenvalues in the static limit, and so needn't be the mean index squared.", "Sunlight (AM1.5G) offers 1.2 mA/cm² above the band gap of 3.14 eV, of which a film 500 nm thick on a mirror, with no reflection at its front, absorbs 1.1. With only the radiative loss of a perfect absorber with that gap, a film's efficiency would be 3.0%.", "At photon energies where a polarisation has a negative ε₁ and an ε₂ under 0.05, it reflects light and hardly absorbs it, so its k counts as zero in the absorption, the onsets and the efficiency.", "The remaining notes are on the crystal's structure and ground state.", "Its volume ends 7% smaller than in the measured structure from which it began. The calculation leaves out thermal and zero-point expansion."]}, "run_times": {"this_property": ["HSE06 single point with band energies (78 atoms, 10 k-points, bands at 8 k-points): 61 s on 32 vCPUs (Intel Xeon).", "r²SCAN+rVV10 single point with independent-particle optics (78 atoms, 24 k-points, 322 bands, k·p interpolation between the k-points): 97 s on 16 vCPUs (Intel Xeon).", "r²SCAN+rVV10 single point with independent-particle optics (78 atoms, 24 k-points, 1 k-point for the optics, 102 empty bands): 69 s on 16 vCPUs (Intel Xeon).", "Together these used 77 vCPU-minutes."]}}